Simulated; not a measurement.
{"material": "amorphous SiO₂/largely crystalline HfO₂ with an oxide layer of 50% Ga and 50% Y", "family": "dipole layers between amorphous silica and largely crystalline hafnia", "design": {"dopant": "Ga", "codopant": "Y", "share": 50}, "added_cations_1e14_per_cm2": {"Ga": 3.63, "Y": 3.63}, "method": "Learned potentials made this structure. NEP89 quenched the two films, and PET-MAD relaxed them, and then, with every mass set to 25 u, melted the middle of the stack at 5000 K, held it at 3200 K for 4.5 ps, cooled it to 1400 K in 9 ps and then to 100 K, and relaxed it. r²SCAN at 500 eV (PAW, Γ point, dipole correction) then relaxed it for up to 12 steps, towards 0.12 eV/Å. Atoms tagged 0 stayed where the potentials put them, and those tagged 2 moved as one body. The undoped stacks' and crystalline oxides' values were calculated beforehand in the DFT code, with the same PAW files. A threshold shift is the vacuum step of a blank, which is the same stack with a layer of HfO₂, less this stack's.", "check_against_measurements": "This method missed its check: for six elements, differences between mean shifts were 0.32 V off, where 0.25 was allowed and predicting no change gives 0.44. That supports a large change's direction, and not its size. The other quantities are unchecked. No measured shift was compared for Ga. Measured with Y alone, in other stacks: −0.14 V for 0.1 nm of its oxide, and −0.22 V for 0.7 nm (Zheng et al., IEEE Transactions on Electron Devices, 2022).", "limits": "There is no silicon channel, gate metal or fixed charge, and the layer was put at the interface by hand. The potentials have no explicit long-range electrostatics. PET-MAD's energies favour large dipoles more than r²SCAN's do, so it probably exaggerates differences between layers. The slab's free faces can set its gap. The melt's height is fixed by an assumed volume for each oxide, which the added thickness mostly repeats.", "note": "This is one small glass. Its step scatters from glass to glass by 0.6 to 1.2 V, depending on the layer, so only the mean of many is a prediction. A state's shares are as the DFT code divides it among the atoms, and another division would give other shares.", "zero_of_the_shifts": "The blank only adds HfO₂ to HfO₂, which should shift nothing, yet its vacuum step lies 0.26 ± 0.05 V from that of the stack with no layer, for an unknown cause. So the zero of these shifts is unsure by about that much, and those from the blank were mostly more negative than the measured ones. This layer's mean shift is negative from the blank and positive from the stack with no layer, so the calculation doesn't show which way it moves a threshold.", "threshold_shift_of_all_cells_V": {"mean": -0.249, "standard_error": 0.071, "cells": 126, "mean_from_the_stack_with_no_layer": 0.009}, "r2SCAN": {"vacuum_step_hafnia_less_silica_eV": -1.171, "slab_gap_eV": 4.042, "highest_filled_state_shares": {"O": 0.95, "Si": 0.0, "Hf": 0.05, "Ga": 0.0, "Y": 0.0}, "lowest_empty_state_shares": {"O": 0.57, "Si": 0.04, "Hf": 0.19, "Ga": 0.06, "Y": 0.14}, "threshold_shift_V": -0.752, "largest_force_left_eV_per_angstrom": 0.44, "dopants": {"Ga": {"effective_coordination_number": 4.08, "oxygen_bond_angstrom": 1.864, "share_of_its_oxygens_on_Si": 0.47, "share_of_its_oxygens_on_Hf": 0.53}, "Y": {"effective_coordination_number": 5.46, "oxygen_bond_angstrom": 2.282, "share_of_its_oxygens_on_Si": 0.32, "share_of_its_oxygens_on_Hf": 0.74}}, "Si_O_Si_bridges": 41, "oxygens_on_one_Si": 14, "O_O_bonds": 0}, "structure_from_the_learned_potentials": {"cell_angstrom": [10.5, 10.5, 29.0], "elements": "O O O O O Si O Si O O O O Si O Si O Si O Si O O O O Si O Si Si Si O Si O O O Si O Si Si O Si Si O O Si O O Si O Si O O O O O O O Si Si O O O O Si O O O O O O Si O O Si O O O O Hf O Hf Hf Hf Hf O O O O O O O Hf O O O O O O Hf O Hf Hf O O O O O O Hf O O O O Hf O Hf O O O Hf O Hf O O O O Hf O O O O O Hf Hf Hf O O Hf Hf O O Hf O Hf Hf Hf Ga O Y O Y O O O O Y O Ga Ga O O O O Y O Ga", "tags": "11101000101010011001111111101001000111111101001000110011101000000100001011211122222121222121112122121111212211212121222222112212221211111211211211111111111111111111", "positions_angstrom": [[5.397, 1.632, 10.468], [2.586, 7.723, 10.054], [6.413, 4.141, 10.986], [7.817, 4.798, 8.123], [5.143, 9.179, 15.727], [1.522, 1.25, 6.373], [5.402, 3.393, 7.866], [4.64, 0.647, 6.504], [6.828, 8.783, 12.334], [2.52, 8.545, 5.553], [4.058, 4.727, 9.872], [1.077, 5.396, 6.853], [5.534, 0.258, 9.584], [9.558, 6.74, 8.085], [8.636, 4.002, 6.967], [9.256, 1.083, 9.249], [1.621, 7.774, 11.375], [3.071, 0.876, 6.259], [10.462, 2.067, 8.726], [5.413, 6.753, 11.58], [1.419, 9.213, 12.044], [7.49, 6.466, 10.042], [5.843, 2.479, 13.013], [9.027, 6.13, 13.282], [10.218, 5.205, 12.613], [3.652, 8.655, 16.001], [5.383, 8.452, 11.724], [1.106, 8.886, 6.27], [3.521, 7.113, 15.448], [4.436, 5.568, 5.871], [0.708, 10.421, 5.81], [0.761, 2.229, 10.157], [4.964, 9.688, 5.87], [10.241, 6.297, 6.665], [1.336, 2.779, 5.767], [8.342, 9.138, 12.813], [3.113, 4.21, 11.066], [7.788, 1.819, 11.47], [6.283, 2.572, 11.45], [8.346, 0.574, 10.456], [2.206, 6.822, 12.552], [9.592, 4.932, 10.028], [2.011, 4.146, 6.399], [9.162, 7.748, 13.12], [1.316, 8.785, 7.897], [4.153, 4.334, 8.351], [1.639, 4.797, 10.832], [5.995, 3.208, 6.342], [0.04, 7.7, 5.887], [4.352, 5.691, 7.492], [0.241, 7.062, 10.87], [2.016, 2.325, 15.464], [7.597, 3.036, 6.236], [9.241, 5.176, 5.998], [2.751, 10.279, 9.556], [0.213, 5.453, 11.06], [6.702, 5.725, 11.268], [9.753, 3.099, 7.708], [7.618, 5.718, 12.6], [5.626, 4.54, 5.477], [3.855, 8.33, 7.792], [4.02, 8.399, 6.162], [4.667, 7.1, 5.426], [5.421, 1.825, 5.738], [1.115, 1.322, 7.918], [7.122, 10.443, 9.614], [2.792, 3.655, 7.753], [5.012, 0.698, 8.088], [2.661, 8.774, 8.814], [3.067, 4.83, 5.357], [3.88, 4.625, 12.437], [8.626, 5.834, 9.053], [7.4, 3.261, 17.148], [2.814, 4.792, 14.701], [2.206, 2.102, 23.641], [8.383, 5.857, 17.616], [3.748, 9.962, 19.306], [3.913, 0.893, 17.795], [7.456, 8.5, 23.214], [2.205, 5.913, 22.119], [0.456, 8.501, 23.217], [0.456, 3.249, 23.216], [7.456, 7.027, 21.826], [5.587, 5.715, 14.684], [0.455, 9.751, 21.632], [2.743, 0.87, 12.716], [0.457, 1.778, 21.827], [5.707, 7.355, 23.64], [0.456, 4.501, 21.634], [5.717, 2.081, 17.295], [9.204, 9.794, 23.588], [9.224, 0.509, 20.036], [0.446, 0.792, 17.872], [2.292, 5.728, 20.068], [9.205, 2.102, 23.64], [8.964, 3.3, 19.135], [3.957, 8.5, 23.218], [7.455, 1.777, 21.826], [3.849, 6.352, 13.494], [5.705, 5.913, 22.118], [3.46, 5.773, 17.937], [1.993, 8.62, 19.569], [7.659, 7.833, 15.593], [0.645, 6.372, 18.024], [2.206, 7.353, 23.643], [5.646, 0.133, 19.888], [5.705, 0.664, 22.116], [9.206, 7.353, 23.642], [2.554, 3.265, 18.843], [5.984, 5.41, 17.287], [3.954, 4.499, 21.635], [0.426, 10.002, 19.516], [7.455, 9.75, 21.63], [2.096, 1.919, 17.424], [3.954, 9.75, 21.633], [5.047, 9.4, 10.449], [2.203, 9.795, 23.591], [2.205, 0.664, 22.117], [0.456, 7.028, 21.827], [9.206, 0.665, 22.115], [5.706, 2.104, 23.641], [5.705, 4.545, 23.593], [6.729, 8.768, 18.068], [9.116, 5.784, 19.996], [7.456, 3.249, 23.217], [3.956, 1.777, 21.828], [2.225, 0.592, 19.933], [3.955, 7.026, 21.83], [7.454, 4.5, 21.633], [2.203, 4.544, 23.593], [7.31, 4.625, 18.987], [9.206, 5.914, 22.118], [6.95, 9.548, 16.247], [9.39, 8.703, 18.994], [9.341, 2.472, 15.371], [9.139, 2.201, 17.481], [4.277, 5.204, 16.217], [9.205, 4.543, 23.59], [3.411, 8.617, 17.626], [7.533, 9.912, 19.441], [5.706, 9.795, 23.59], [4.035, 4.561, 19.547], [7.332, 5.986, 15.881], [3.956, 3.249, 23.218], [2.179, 1.114, 10.767], [5.74, 5.641, 19.989], [7.72, 1.711, 14.117], [5.562, 3.238, 19.003], [3.627, 2.685, 13.775], [9.048, 5.49, 14.781], [8.954, 10.016, 11.552], [4.547, 3.166, 16.126], [3.148, 2.644, 11.258], [0.53, 3.947, 15.252], [0.416, 3.392, 17.313], [2.667, 9.678, 13.319], [2.261, 7.059, 18.623], [6.408, 1.048, 15.64], [2.598, 9.534, 15.134], [8.205, 10.094, 14.125], [4.223, 8.509, 12.878], [0.486, 4.42, 19.359], [7.732, 0.632, 17.767], [9.49, 6.945, 18.597]]}, "structure_after_r2SCAN": {"cell_angstrom": [10.5, 10.5, 29.0], "elements": "O O O O O Si O Si O O O O Si O Si O Si O Si O O O O Si O Si Si Si O Si O O O Si O Si Si O Si Si O O Si O O Si O Si O O O O O O O Si Si O O O O Si O O O O O O Si O O Si O O O O Hf O Hf Hf Hf Hf O O O O O O O Hf O O O O O O Hf O Hf Hf O O O O O O Hf O O O O Hf O Hf O O O Hf O Hf O O O O Hf O O O O O Hf Hf Hf O O Hf Hf O O Hf O Hf Hf Hf Ga O Y O Y O O O O Y O Ga Ga O O O O Y O Ga", "tags": "11101000101010011001111111101001000111111101001000110011101000000100001011211122222121222121112122121111212211212121222222112212221211111211211211111111111111111111", "positions_angstrom": [[5.457, 1.57, 10.458], [2.57, 7.697, 10.017], [6.397, 4.179, 10.862], [7.817, 4.798, 8.123], [4.844, 9.562, 15.262], [1.522, 1.25, 6.373], [5.402, 3.393, 7.866], [4.64, 0.647, 6.504], [6.77, 8.819, 12.216], [2.52, 8.545, 5.553], [4.019, 4.946, 9.816], [1.077, 5.396, 6.853], [5.567, 0.232, 9.538], [9.558, 6.74, 8.085], [8.636, 4.002, 6.967], [9.253, 1.036, 9.115], [1.533, 7.817, 11.272], [3.071, 0.876, 6.259], [10.462, 2.067, 8.726], [5.381, 6.744, 11.512], [1.333, 9.3, 11.832], [7.492, 6.513, 10.006], [5.878, 2.571, 12.885], [9.008, 6.234, 13.198], [10.205, 5.279, 12.571], [3.48, 8.813, 15.647], [5.334, 8.454, 11.604], [1.106, 8.886, 6.27], [3.564, 7.259, 15.127], [4.436, 5.568, 5.871], [0.708, 10.421, 5.81], [0.639, 2.199, 10.201], [4.964, 9.688, 5.87], [10.241, 6.297, 6.665], [1.336, 2.779, 5.767], [8.278, 9.187, 12.697], [3.07, 4.115, 10.843], [7.828, 1.884, 11.316], [6.312, 2.608, 11.333], [8.357, 0.591, 10.348], [2.047, 6.853, 12.462], [9.54, 4.904, 10.035], [2.011, 4.146, 6.399], [9.15, 7.835, 12.976], [1.316, 8.785, 7.897], [4.153, 4.334, 8.351], [1.565, 4.702, 10.798], [5.995, 3.208, 6.342], [0.04, 7.7, 5.887], [4.352, 5.691, 7.492], [0.192, 7.056, 10.728], [1.94, 2.451, 15.239], [7.597, 3.036, 6.236], [9.241, 5.176, 5.998], [2.753, 10.261, 9.512], [0.198, 5.458, 11.003], [6.688, 5.744, 11.195], [9.753, 3.099, 7.708], [7.606, 5.751, 12.535], [5.626, 4.54, 5.477], [3.855, 8.33, 7.792], [4.02, 8.399, 6.162], [4.667, 7.1, 5.426], [5.421, 1.825, 5.738], [1.115, 1.322, 7.918], [7.146, 10.399, 9.54], [2.792, 3.655, 7.753], [5.012, 0.698, 8.088], [2.661, 8.774, 8.814], [3.067, 4.83, 5.357], [3.684, 4.441, 12.304], [8.626, 5.834, 9.053], [7.305, 3.673, 16.693], [2.669, 4.917, 14.506], [2.068, 2.568, 23.248], [8.121, 6.319, 17.311], [3.615, 10.299, 18.952], [3.796, 1.165, 17.466], [7.318, 8.965, 22.82], [2.066, 6.379, 21.725], [0.317, 8.966, 22.823], [0.318, 3.715, 22.823], [7.318, 7.492, 21.432], [5.413, 5.579, 14.377], [0.317, 10.217, 21.238], [2.728, 1.06, 12.501], [0.318, 2.244, 21.433], [5.568, 7.82, 23.247], [0.318, 4.967, 21.24], [5.75, 2.306, 17.147], [9.065, 10.259, 23.194], [9.103, 0.914, 19.662], [0.274, 1.161, 17.524], [2.168, 6.167, 19.695], [9.066, 2.568, 23.246], [8.857, 3.77, 18.78], [3.818, 8.965, 22.824], [7.316, 2.243, 21.432], [3.76, 6.344, 13.236], [5.567, 6.379, 21.725], [3.26, 6.076, 17.591], [1.84, 9.013, 19.185], [7.095, 7.809, 15.064], [0.49, 6.791, 17.645], [2.067, 7.819, 23.249], [5.517, 0.545, 19.465], [5.566, 1.13, 21.722], [9.067, 7.818, 23.248], [2.459, 3.631, 18.576], [5.775, 5.663, 17.032], [3.815, 4.965, 21.242], [0.28, 10.376, 19.146], [7.317, 10.216, 21.237], [1.996, 2.219, 17.227], [3.815, 10.215, 21.239], [5.044, 9.353, 10.297], [2.065, 10.26, 23.197], [2.066, 1.13, 21.723], [0.318, 7.493, 21.434], [9.067, 1.13, 21.722], [5.567, 2.569, 23.247], [5.566, 5.011, 23.199], [6.665, 9.204, 17.606], [8.99, 6.243, 19.623], [7.317, 3.715, 22.823], [3.817, 2.243, 21.434], [2.089, 0.993, 19.504], [3.817, 7.492, 21.436], [7.315, 4.966, 21.24], [2.064, 5.01, 23.2], [7.19, 5.069, 18.723], [9.068, 6.379, 21.724], [6.708, 9.647, 15.699], [9.244, 9.12, 18.582], [9.312, 2.688, 15.082], [9.06, 2.611, 17.175], [4.108, 5.347, 15.978], [9.067, 5.008, 23.196], [3.317, 8.829, 17.283], [7.422, 10.328, 19.054], [5.568, 10.261, 23.196], [3.93, 4.941, 19.198], [7.129, 5.952, 15.572], [3.817, 3.714, 22.824], [2.164, 1.15, 10.592], [5.592, 6.104, 19.624], [7.738, 1.831, 13.915], [5.508, 3.603, 18.735], [3.703, 2.743, 13.842], [9.047, 5.666, 14.706], [8.939, 10.064, 11.48], [4.446, 3.32, 15.957], [3.247, 2.613, 10.435], [0.519, 4.145, 14.88], [0.364, 3.757, 16.989], [2.584, 9.83, 13.058], [2.125, 7.446, 18.232], [6.339, 1.246, 15.386], [2.3, 9.547, 14.824], [8.108, 10.148, 14.009], [4.104, 8.543, 12.656], [0.374, 4.869, 18.979], [7.536, 1.246, 17.619], [9.333, 7.363, 18.181]]}, "run_times": ["melt and quench of 2 cells with the learned potential PET-MAD, 64 runs (164 atoms): 1,965 to 5,488 s each on 4 vCPUs (AMD EPYC, Intel Xeon).", "r²SCAN relaxation, 127 runs (164 atoms): 103 to 983 s each on 16 vCPUs (AMD EPYC, Intel Xeon).", "HSE06 single point, 4 runs (164 atoms): 441 to 606 s each on 16 vCPUs (AMD EPYC)."]}